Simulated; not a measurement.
{"property": "core-level binding energies and their shifts (XPS)", "surface": "bare Cu(111)", "species": "SnH4 (tin tetrahydride), after a reaction on the surface. It is split into H2Sn (bonded to the surface's Cu) and 2 × H (bonded to the surface's Cu). Within the adsorbate 2 Sn–H bonds opened.", "structure_from": "r²SCAN+rVV10 in our DFT code relaxed it, after a search with a learned potential. That search was for the whole adsorbate and met this product on the way, so other products may lie lower, and the barrier to it wasn't calculated. In that functional it lies at -1.96 eV from the clean slab and the free adsorbate.", "series": ["Core levels of the products of the adsorption of compounds of Sn on bare Cu(111), changing the ligands", "Core levels of the products of the adsorption of the compounds MH4 on bare Cu(111), changing the central atom M", "Core levels of the products of the adsorption of SnH4 on the metals, nitrides and oxides that meet in selective deposition, changing the surface"], "slab": "The slab was cut from the bulk crystal, with 4 atomic layers. The lowest 2 are held at the bulk's places. Here its cell has 64 Cu, Sn and 4 H in all, on 0.88 nm², which makes 1.14 of the added species per nm².", "definition": "A binding energy is the energy that takes one electron out of that atom's core shell, with the other electrons relaxed and the nuclei held, as in the main line of an X-ray photoelectron spectrum (XPS). It counts from the Fermi level. For a shift from a gas, the clean face's work function is added. A shift is this line less the other, so that a positive one is a higher binding energy. Its initial-state part is the change in the depth of the shell's Kohn–Sham level without a hole, and its final-state part is the rest, which is negative where the hole is better screened. Satellites, multiplets and vibrations are left out.", "method": "Plane-wave PAW DFT in VASP 6.6.1, in r²SCAN, RPBE and PBEsol, all on that one structure, with a cutoff of 450 eV, real-space projectors, Gaussian smearing of 0.15 eV, a shifted 4×4 mesh, and the Coulomb kernel cut off across the vacuum. The PAW files are Cu, Sn_d and H. Each energy is the difference of two self-consistent total energies, with and without the hole (ΔSCF). The hole is spherical and has no spin, and the rest of the core is frozen. The runs have no spin. The electron goes to the Fermi level. Our own classical correction, for a charge and its mirror image with the calculated dipole, takes out the repulsion of the hole's periodic images. Charges are Bader's, from critic2, and count the hole's own. They're only a rough guide to a shift, since a hole makes its atom's basin swell, and the border between two atoms of one element moves easily. So a species' gain of Bader electrons overstates what the hole draws from the slab, most of all where its atom is bonded to the surface. A bond here is a distance within about 0.4 Å of the sum of two covalent radii.", "scale": "The calculation gives only differences, so each functional is made to match one measured line of each element, which no shift depends on: Sn 3d5/2 at 484.9 eV from the Fermi level in white tin (as given by the X-Ray Data Booklet); Cu 2p3/2 at 932.7 eV from the Fermi level in copper (as given by the X-Ray Data Booklet).", "known_errors": "Our lab check was on faces of metals, clean and with atoms or small molecules. r²SCAN missed 19 measured shifts of the substrate's own top atoms by 0.07 eV on average, or 20% of their mean size (RPBE by 0.06 eV and PBEsol by 0.06 eV), and by 0.1 at most, and had the right sign in 15 of the 15 of 0.2 eV or more. It missed 34 binding energies by 0.20 eV on average, or 0.05% (RPBE by 0.26 eV and PBEsol by 0.27 eV), and by 0.7 at most. In a change of those from one species or surface to another it missed by 0.29 eV, or 23% of the changes' mean size. That met our own marks. It had no case like this one, with such a species on this sort of substrate, so these values' errors may be larger. The scale of Sn is set in a metallic crystal, and carries over to other materials less well. On such scales r²SCAN's binding energies of gases were off from measurements by -0.1 to +0.1 eV for Sn, -1.2 to -0.3 eV for Ti, -1.1 to -0.3 eV for Cr, +0.3 to +0.4 eV for Fe and +0.2 to +0.9 eV for Co (at most 0.3%), and no other element was tested. A distance between such a line and another element's has that error too, and shifts between like compounds should be surer. On the molecules by which we chose the PAW files, r²SCAN's shifts differed on average from those of all-electron PySCF, whose whole core relaxes, by 0.03 eV for Sn (1%; 5 molecules; 0.17 eV in the final-state part alone) and 0.09 eV for Cu (16%; 3 molecules; 0.10 eV in the final-state part alone). In tests on Al, Cu or Ru, a line moved by 0.02 eV on average and 0.07 at most with the holes twice as far apart, at the same coverage (6 holes, in PBEsol); by 0.01 eV on average and 0.02 at most with a finer k-mesh (6 holes, in PBEsol); by 0.04 eV on average and 0.14 at most with a cutoff of 600 eV and exact projectors (6 holes, in r²SCAN). At the top of a tall species the holes' distance moved one by 0.11 eV. No thicker slab of a metal was tested. No shift of a surface species from a free molecule was checked against measurements, and such a one also has the error of the face's vacuum level. The lines are for this coverage, and include the field of the species in the other cells. In three PBEsol tests outside metals, a quarter of the coverage moved a line by 0.14 to 0.37 eV, or 14 to 27% of the species' change to the vacuum level. A line also depends on its structure: bonds 0.02 Å shorter moved one molecule's Hf 4f by 0.22 eV.", "substrate": {"about": "Its own lines are of a hole in a supercell of 64 atoms of the bulk crystal, at the slab's calculated lattice. The scales' crystals have lattices of their own, so even a pure metal's line can differ a little from the one that sets its scale.", "binding_energy_eV": {"Cu 2p3/2": {"r²SCAN": 932.8, "RPBE": 932.81, "PBEsol": 932.81}}, "clean_face's_work_function_eV": {"r²SCAN": 4.85, "RPBE": 4.61, "PBEsol": 4.92}, "work_function_with_the_species_in_r²SCAN_eV": 4.74}, "lines": [{"line": "Sn 3d5/2", "atom": "Sn1", "which_is": "Sn in H2Sn, bonded to 2 H, and to 3 Cu of the surface", "atoms_like_it_with_itself": 1, "bond_lengths_ang": {"H": [1.72, 1.72], "surface Cu": [2.59, 2.61, 2.62]}, "height_over_the_clean_face's_outermost_heavy_atom_ang": 2.1, "binding_energy_eV": {"r²SCAN": 484.92, "RPBE": 484.92, "PBEsol": 484.91}, "in_r²SCAN": {"bader_charge_without_and_with_the_hole_e": [0.76, 0.52], "species'_gain_of_bader_electrons_with_the_hole": 1.13, "correction_for_the_hole's_images_already_included_eV": 0.0}}, {"line": "Cu 2p3/2", "atom": "Cu2", "which_is": "surface Cu bonded to 9 Cu, and to Sn of the species", "atoms_like_it_with_itself": 3, "bond_lengths_ang": {"Cu": "2.47 to 2.56", "species Sn": [2.59]}, "height_over_the_clean_face's_outermost_heavy_atom_ang": 0.0, "binding_energy_eV": {"r²SCAN": 932.82, "RPBE": 932.83, "PBEsol": 932.83}, "shifts": [{"from": "the substrate's own line", "eV": {"r²SCAN": 0.02, "RPBE": 0.02, "PBEsol": 0.02}, "initial-state_part_in_r²SCAN_eV": -0.01, "final-state_part_in_r²SCAN_eV": 0.03}], "in_r²SCAN": {"bader_charge_without_and_with_the_hole_e": [-0.07, 0.44], "range_of_the_like_atoms'_initial-state_shifts_from_this_one_eV": [-0.11, 0.02], "correction_for_the_hole's_images_already_included_eV": 0.0}}, {"line": "Cu 2p3/2", "atom": "Cu3", "which_is": "surface Cu bonded to H and 9 Cu", "atoms_like_it_with_itself": 6, "bond_lengths_ang": {"H": [1.73], "Cu": "2.51 to 2.55"}, "height_over_the_clean_face's_outermost_heavy_atom_ang": 0.0, "binding_energy_eV": {"r²SCAN": 932.69, "RPBE": 932.7, "PBEsol": 932.71}, "shifts": [{"from": "the substrate's own line", "eV": {"r²SCAN": -0.12, "RPBE": -0.11, "PBEsol": -0.11}, "initial-state_part_in_r²SCAN_eV": -0.17, "final-state_part_in_r²SCAN_eV": 0.05}], "in_r²SCAN": {"bader_charge_without_and_with_the_hole_e": [0.08, 0.57], "range_of_the_like_atoms'_initial-state_shifts_from_this_one_eV": [-0.03, 0.05], "correction_for_the_hole's_images_already_included_eV": 0.0}}], "agreement_of_the_functionals": {"shifts_whose_sign_they_agree_on": 1, "shifts_whose_sign_they_disagree_on": 0, "other_shifts_within_0.1_eV_of_zero_in_one_or_more": 1, "their_mean_span": "0.01 eV, where the shifts are nearly zero"}, "clean_face's_top_atoms'_binding_energies_in_r²SCAN_eV": ["Cu bonded to 9 Cu, 0.0 Å deep: 932.48", "Cu bonded to 12 Cu, 2.0 Å deep: 932.77"], "structure": {"about": "In Å, with z along the outward normal. The atoms with lines are numbered, and the rest of the species and the slab's nearest atoms follow.", "cell_ang": [[10.07, 0.0, 0.0], [-5.035, 8.721, 0.0], [0.0, 0.0, 20.0]], "atoms": ["Sn1 0.00 0.00 0.00", "Cu2 -1.24 0.71 -2.16", "Cu3 2.57 2.91 -2.10", "H -0.58 1.18 1.11", "H 0.59 -1.24 1.04", "H 3.85 2.18 -1.20", "Cu -2.45 1.43 -4.19", "Cu -3.72 0.71 -2.16", "Cu -2.47 2.88 -2.17", "Cu -2.47 -1.47 -2.11", "Cu 1.34 3.60 -4.17", "Cu 1.31 5.08 -2.15", "Cu 3.83 5.09 -2.16", "Cu 0.01 -1.47 -2.17", "Cu -1.20 -0.75 -4.21", "Cu 0.06 1.43 -4.20", "Cu 5.09 2.90 -2.12", "Cu 0.05 2.90 -2.16", "Cu 1.32 0.72 -2.13", "Cu 3.83 0.71 -2.10", "Cu 2.57 1.43 -4.19", "Cu 3.84 3.62 -4.20", "H -2.46 5.78 -1.18", "Cu -3.71 -0.75 -4.18", "Cu -1.20 3.62 -4.18", "Cu 2.58 5.80 -4.18", "Cu 1.32 -0.75 -4.18"]}, "run_times": ["the ground state of a slab in VASP, in PBEsol and then RPBE and then r²SCAN (69 atoms): 2,203 s on 16 vCPUs (Intel Xeon).", "a core hole of a slab in VASP, in PBEsol and then RPBE and then r²SCAN, 3 runs (69 atoms): 1,422 to 1,732 s each on 16 vCPUs (AMD EPYC, Intel Xeon)."]}